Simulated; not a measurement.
{"formula": "La2RhN3", "space_group": "Immm", "property": "electric field gradients and quadrupole couplings", "method": {"name": "r²SCAN", "program": "dft", "known_error": "In our tests on 74 crystals, 83 quadrupole couplings of various elements lay typically 10% from the measured ones, and within 25% four times in five, though small ones can be far off."}, "notes": ["The gradients are for atoms at rest. Vzz is the tensor's principal value of largest size. A coupling is the size of eQVzz/h, for the isotope's tabulated quadrupole moment Q (Stone, IAEA, INDC(NDS)-0833, 2021). A site's number counts its element's sites in the structure's order."], "caution": "Some of these results are doubtful; see the notes after them.", "values": {"sites": {"La": {"Vzz_1e21_V_per_m2": 3.16, "asymmetry": 0.37, "isotope": "139La", "quadrupole_coupling_size_MHz": 15.7, "highest_NQR_line_MHz": 3.33}, "Rh": {"Vzz_1e21_V_per_m2": -1.16, "asymmetry": 0.6}, "N1": {"Vzz_1e21_V_per_m2": -2.73, "asymmetry": 0.43, "Vzz_axis": "along b (towards a neighbouring Rh)", "isotope": "14N", "quadrupole_coupling_size_MHz": 1.35, "highest_NQR_line_MHz": 1.16}, "N2": {"Vzz_1e21_V_per_m2": 4.03, "asymmetry": 0.05, "Vzz_axis": "along c (along its bonds to La and Rh)", "isotope": "14N", "quadrupole_coupling_size_MHz": 1.99, "highest_NQR_line_MHz": 1.52}}}, "structure": {"cell": {"a": 3.714, "b": 3.77, "c": 13.232}, "sites": [["La", "4i", 0, 0, 0.349], ["Rh", "2a", 0, 0, 0], ["N", "2d", 0.5, 0, 0.5], ["N", "4i", 0, 0, 0.1653]], "relaxed_in": "r²SCAN", "starting_structure": "a guess, made by putting other elements into another crystal's structure, and relaxing or resizing it with learned potentials"}, "ground_state": {"method": "r²SCAN", "program": "dft", "energy_above_hull_meV_per_atom": 0, "magnetic_order": "none"}, "notes_on_the_results": {"notes": ["By Löwdin's projections, N1's p orbital along the axis of Vzz holds 1.41 electrons, and the two across it 1.30 each on average; N2's p orbital along the axis of Vzz holds 1.27 electrons, and the two across it 1.42 each on average. These counts move charge from anions to cations, so they compare only between sites with like neighbours, and to about 0.03 electron. In our tests an imbalance of under 0.2 electron followed the gradient poorly.", "At La and Rh, a coarser mesh of k-points may change the gradient by up to a quarter, or by 0.04 × 10²¹ V/m² where it is small."]}, "run_times": {"this_property": ["r²SCAN single point with electric field gradients (6 atoms, 4,608 k-points): 15 s on 16 vCPUs (AMD EPYC).", "r²SCAN single point with electric field gradients (6 atoms, 1,944 k-points): 23 s on 4 vCPUs (AMD EPYC).", "r²SCAN single point (6 atoms, 1,125 k-points): 25 s on 4 vCPUs (AMD EPYC).", "Together these used 7.2 vCPU-minutes."]}}